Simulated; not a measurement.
{"formula": "Zn13Al3", "space_group": "Amm2", "property": "orbital make-up of the electronic states", "method": {"name": "r²SCAN, with Löwdin's projections of the states", "program": "our DFT code", "known_error": "In our tests on 61 crystals, our DFT code and VASP agreed within 0.05 eV on a centre and 1 point on a share nine times in ten, but another choice of orbitals often changes a share by 10 to 60% of itself, and typically moves a centre by 0.1 eV, or by 0.3 for an early metal's d and 0.7 for a metal's p."}, "notes": ["Our DFT code projects the states on free atoms' orbitals, made orthogonal by Löwdin's method, and our own script averages over energy, so counts and shares are approximate.", "A shell's centre is the mean energy of the middle 80% of its filled states, over all its element's atoms, and its marks are the means around their 10% and 90% points. Its count includes its share of the bonds, so a formally empty shell has one too.", "In our tests against measurement (in arXiv:1505.05245 and arXiv:2007.11150), r²SCAN put the d states of Zn and Cd 1.6 to 3.2 eV too high.", "Energies are from the Fermi level, and states are counted down to −17 eV. A shell may have gaps between its marks, so its centre is a mean and needn't be a level. Weight in a distant band can pull a mark far out, and the centre too.", "Densities of states are of both spins, and are converged to about 5%, except beside narrow peaks and in dips. Those at the Fermi level are averaged over about 0.1 eV, so beside a steep edge they take in its tail."], "caution": "Some of these results are doubtful; see the notes after them.", "values": {"filled_shells": {"Zn 3d": {"electrons_per_atom": 10.0, "centre_eV": -8.08, "lower_mark_eV": -8.7, "upper_mark_eV": -7.5}, "Al 3p": {"electrons_per_atom": 3.0, "centre_eV": -4.68, "lower_mark_eV": -9.0, "upper_mark_eV": -1.2}}, "states_at_the_fermi_level_per_eV_per_atom": 0.27, "mean_states_per_eV_per_atom_in_ranges_from_the_fermi_level": {"−1.5 to 0 eV": 0.24, "−0.3 to 0 eV": 0.26, "0 to 0.3 eV": 0.28, "0 to 1.5 eV": 0.32}, "shares_at_the_fermi_level_percent": {"Al 3p": 17, "Zn 3d": 3, "the rest": 80}, "states_at_the_fermi_level_per_eV_per_atom_of_its_element": {"Zn 3d": 0.009, "Al 3p": 0.25}}, "structure": {"cell": {"a": 5.438, "b": 9.583, "c": 9.088}, "sites": [["Zn", "2a", 0, 0, 0.0072], ["Zn", "2a", 0, 0, 0.5004], ["Zn", "2b", 0.5, 0, 0.5], ["Zn", "4c", 0.2484, 0, 0.2558], ["Zn", "4d", 0, 0.2492, 0.1651], ["Zn", "4e", 0.5, 0.2503, 0.1658], ["Zn", "8f", 0.2491, 0.2495, 0.4156], ["Al", "2b", 0.5, 0, 0.0082], ["Al", "4c", 0.2494, 0, 0.7518]], "relaxed_in": "r²SCAN", "starting_structure": "a calculated one from the Alexandria database"}, "ground_state": {"method": "r²SCAN", "program": "our DFT code", "energy_above_hull_meV_per_atom": 49, "magnetic_order": "none"}, "notes_on_the_results": {"notes": ["Within 1.5 eV of the Fermi level the density of states, per eV and atom and averaged over about 0.1 eV, is highest (0.36) at +1.25 eV. Within 1.5 eV of the Fermi level it is lowest (0.22) at −1.35 eV.", "The rest of the states lies in shells that aren't named, such as most elements' outer s, or in no orbital, as between the atoms. At the Fermi level it is so large that the named shells are a poor description. Most metals' empty p shells aren't projected on, so their neighbours' counts and shares take in part of that weight.", "The remaining notes are on the crystal's structure and ground state.", "The crystal's relaxation moved far from the starting structure."]}, "run_times": {"this_property": ["Our DFT code, r²SCAN single point with density of states (16 atoms, 252 k-points, 1,200-point k-mesh for the density of states): 76 s on 16 vCPUs (AMD EPYC)."]}}